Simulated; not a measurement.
{"formula": "HfO2", "space_group": "Pnma", "property": "Raman spectrum", "method": {"name": "harmonic modes at Γ, from force constants, Born charges and Raman tensors by perturbation theory in r²SCAN, with Placzek's formula for a powder's areas at 532 nm and 300 K, off resonance", "program": "The DFT code, with our own scripts for the modes, their symmetries and their areas", "known_error": "In our tests on 40 insulators, half of 110 measured Raman lines were met within 1.4%, and nine in ten within 7%; the line of largest area was the one that is measured strongest in 8 of 10 crystals (whose spectra we took from memory), and no efficiency was set against a measured one."}, "notes": ["Strongest means of largest area. Widths aren't calculated, and a narrow line may stand taller.", "Only a few kinds of bond are examined in naming a mode's motion, so it may also stretch others.", "The values leave out spin–orbit coupling.", "The remaining notes are on the crystal's structure and ground state.", "The gap in r²SCAN is typically 20 to 30% too narrow, by our tests."], "values": {"lines_allowed_by_symmetry": 18, "strongest_line_cm-1": 456, "strongest_line_percent_of_area": 22, "strongest_line_efficiency_1e-9_per_cm_per_sr": 90, "total_efficiency_1e-9_per_cm_per_sr": 410, "lines": [{"frequency_cm-1": 108, "symmetry": "B3g", "area_percent_of_strongest": 6, "kinetic_energy_and_motion": "Hf 99%"}, {"frequency_cm-1": 118, "symmetry": "Ag", "area_percent_of_strongest": 57, "kinetic_energy_and_motion": "Hf 96%"}, {"frequency_cm-1": 121, "symmetry": "B1g", "area_percent_of_strongest": 11, "kinetic_energy_and_motion": "Hf 99%"}, {"frequency_cm-1": 176, "symmetry": "Ag", "area_percent_of_strongest": 4, "kinetic_energy_and_motion": "Hf 99%"}, {"frequency_cm-1": 211, "symmetry": "B2g", "area_percent_of_strongest": 10, "kinetic_energy_and_motion": "Hf 93%"}, {"frequency_cm-1": 255, "symmetry": "B2g", "area_percent_of_strongest": "<1", "kinetic_energy_and_motion": "Hf 97%"}, {"frequency_cm-1": 361, "symmetry": "Ag", "area_percent_of_strongest": 43, "kinetic_energy_and_motion": "O 97%"}, {"frequency_cm-1": 375, "symmetry": "B2g", "area_percent_of_strongest": 17, "kinetic_energy_and_motion": "O 93%"}, {"frequency_cm-1": 392, "symmetry": "B1g", "area_percent_of_strongest": 33, "kinetic_energy_and_motion": "O 99%"}, {"frequency_cm-1": 428, "symmetry": "B3g", "area_percent_of_strongest": 28, "kinetic_energy_and_motion": "O 100%"}, {"frequency_cm-1": 456, "symmetry": "Ag", "area_percent_of_strongest": 100, "kinetic_energy_and_motion": "O 100%; stretches Hf–O"}, {"frequency_cm-1": 561, "symmetry": "B2g", "area_percent_of_strongest": "<1", "kinetic_energy_and_motion": "O 100%"}, {"frequency_cm-1": 570, "symmetry": "Ag", "area_percent_of_strongest": 42, "kinetic_energy_and_motion": "O 99%; stretches Hf–O"}, {"frequency_cm-1": 578, "symmetry": "B2g", "area_percent_of_strongest": 14, "kinetic_energy_and_motion": "O 98%; stretches Hf–O"}, {"frequency_cm-1": 611, "symmetry": "B3g", "area_percent_of_strongest": 35, "kinetic_energy_and_motion": "O 99%; stretches Hf–O"}, {"frequency_cm-1": 612, "symmetry": "B1g", "area_percent_of_strongest": "<1", "kinetic_energy_and_motion": "O 100%; stretches Hf–O"}, {"frequency_cm-1": 636, "symmetry": "Ag", "area_percent_of_strongest": 23, "kinetic_energy_and_motion": "O 100%; stretches Hf–O"}, {"frequency_cm-1": 665, "symmetry": "B2g", "area_percent_of_strongest": 35, "kinetic_energy_and_motion": "O 99%; stretches Hf–O"}], "optical_modes_by_where_symmetry_allows_them": {"Raman": "6Ag + 3B1g + 6B2g + 3B3g", "infrared": "5B1u + 2B2u + 5B3u", "neither Raman nor infrared": "3Au"}, "mean_electronic_permittivity": 5.32}, "measured": ["Measured on HfO2 (phase not stated): electronic permittivity 4 (refractive index squared).", "Measured on HfO2 (phase not stated): electronic permittivity 4 (from refractive index squared)."], "structure": {"cell": {"a": 5.541, "b": 3.317, "c": 6.468}, "sites": [["Hf", "4c", 0.2479, 0.25, 0.109], ["O", "4c", 0.3602, 0.25, 0.4244], ["O", "4c", 0.4775, 0.25, 0.8404]], "relaxed_in": "r²SCAN", "starting_structure": "a calculated one from the Materials Project"}, "ground_state": {"method": "r²SCAN", "program": "dft", "energy_above_hull_meV_per_atom": 116, "magnetic_order": "none"}, "notes_on_the_results": {"notes": ["In the vibration at 456 cm⁻¹, with the largest move of an atom taken as 0.1 Å, the first-order changes of length include −0.05 to +0.10 Å for Hf–O (2.13 to 2.27 Å long, and changing most at 2.15).", "For the three strongest lines, the sites with at least 15% of the kinetic energy are: O2 (50%) and O1 (50%) in the Ag line at 456 cm⁻¹; Hf (96%) in the Ag line at 118 cm⁻¹; O2 (91%) in the Ag line at 361 cm⁻¹. An element's sites are numbered in the structure's order.", "A separate calculation of its harmonic spectrum, by frozen waves, found no imaginary mode at its own wavevectors.", "The remaining notes are on the crystal's structure and ground state.", "The crystal lies 116 meV per atom above another structure of this formula, a measured one (COD 1528988) in space group P2_1/c."]}, "run_times": {"this_property": ["r²SCAN DFPT Γ-point phonons, permittivity and Born charges with their ground state (12 atoms, 72 k-points, further k-points of its own for the field's response): 21 s on 16 vCPUs (AMD EPYC).", "r²SCAN DFPT Raman tensors and χ⁽²⁾ with their ground state (12 atoms, 45 k-points, 112-point k-mesh for the density and further k-points of its own for the field's response): 43 s on 16 vCPUs (AMD EPYC).", "Together these used 17 vCPU-minutes."]}}